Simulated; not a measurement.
{"title": "Selective deposition: a molecule's loss from a full layer of hexyne [3-hexyne] on amorphous HfO₂ with 6.7 OH per nm², by H₂O [water]", "notation": "A star marks what is bound to the surface. Where an atom or a bond is called the face's, it may be the layer's.", "scope": "Only a few sorts of loss were searched, and “the by-product” is whatever leaves the layer. No other isomer of what leaves was searched.", "series": [{"series": "Selective deposition: a molecule's loss from a layer of hexyne [3-hexyne] on each surface, by H₂O [water]", "what_changes": "the surface"}, {"series": "Selective deposition: a molecule's loss from a layer of each inhibitor on amorphous HfO₂ with 6.7 OH per nm², by H₂O [water]", "what_changes": "the inhibitor"}, {"series": "Selective deposition: a molecule's loss from a layer of hexyne [3-hexyne] on amorphous HfO₂ with 6.7 OH per nm², by each co-reactant", "what_changes": "the co-reactant"}], "method": {"slab": "The slab was cut from a glass that the learned potential PET-MAD-S 1.6 quenched from the melt, and that r²SCAN+rVV10 relaxed to zero stress. Its lower part is held, and carries three split water molecules. That potential placed the water, and annealed the slab, and r²SCAN+rVV10 then chose among several forms. It carries a layer of C₆H₁₁ from hexyne, held by C–O bonds, in place of some of the face's H (hexyne + H* → C₆H₁₁*), with 3 in the cell, or 2.5 per nm². Learned potentials proposed that packing, and it's full by our own criterion. For each sort of loss up to three molecules were tried, from the half that the potential finds better held (or the nearest pairs, for a disulfide), and the easiest is given. A weaker one may go sooner, and the last ones later. For this record DFT relaxed all but the 49 held atoms of the slab's 153 (Hf₂₈C₁₈H₄₄O₆₃), in a periodic cell of 11.05 by 10.82 Å at 92° (1.19 nm²) that is 32.5 Å high.", "dft": "Plane-wave PAW DFT, with a cutoff of 540 eV (around which the plane waves fade out), the Γ point alone, Gaussian smearing of 0.01 eV and a dipole correction. Each gas is one molecule in a box, at the same cutoff. Structures were converged on r²SCAN+rVV10's own forces, to 0.03 eV/Å unless a doubt says otherwise, by our optimiser, in which a learned potential only chooses the next point. Each energy is then a single point with a search for lower electronic states, magnetic ones included. The values in HSE06-D3(BJ), optB88-vdW, rev-vdW-DF2 and ωB97M-V are such single points on r²SCAN+rVV10's structures, and not those methods' own minima or saddles.", "search_for_poses": "The bound state is the lowest unreacted one that the searches for reactions met, so only places near the reacting sites were tried.", "search_for_reactions": "The sorts of reaction were chosen by rule, from the molecule's groups and the face's sites. Each was searched with the potential PET-MAD (PET-MAD-S 1.6, learned from r²SCAN without spin), with D3(BJ) added, from many docked starts at a few sites of each kind, by climbing from half-made bonds and by driving them. DFT followed the likeliest paths of the likeliest sorts, going by their tops and by how firmly their products are held. A product is its own path's, and a lower one may lie at another site. A saddle has a negative curvature in DFT, and was followed down on both sides. No barrier was searched for between the gas, the bound state and a path's own start. A lower path, or another reaction altogether, may exist.", "warnings": "The optimiser's points go through the program's interface for dynamics, which can warn of a trajectory's energy whenever the search jumps to an unrelated structure. A real change of electronic state at a given structure shows against its single point, and is then listed as a doubt.", "states": "All of these are r²SCAN+rVV10's, unless a key names another method. An atom's number is its place in the cell, and a bonded neighbour is any atom within about 1.3 times the sum of the covalent radii, which at a saddle can be a mere contact. Energies count from the surface before the step, with any arriving gas far away. An imaginary wavenumber is from DFT's curvature along a direction that the optimiser's model gave, so its size is a lower limit. A slab's gap and edges are those of the whole thin slab at its k-points, surface states and underside included, so they aren't the material's own. Where a molecule has no bound empty level, its LUMO is a state of its box. The dipole is the whole cell's, and is positive where its positive end is on top. Lists of vibrations hold the other atoms still, and so can give a smaller imaginary one. Positions are those of the molecule and the atoms that hold it, with the vacuum along +z."}, "known_errors": ["This method's transition states missed our check against measurements: r²SCAN+rVV10 put 18 of 19, mostly of small molecules on silicon and metals, lower against the gas than experiments do, and was off by 0.38 eV on average (76% of their mean size, or 3.7 decades in a rate at 250 °C), and rev-vdW-DF2 by 0.30 eV (59%). A second check judged r²SCAN+rVV10's mean errors by pass marks that we fixed beforehand. Its measurements are mostly of small molecules, and its desorptions mostly of weakly bound ones, near 200 K. The 55 free-energy barriers to desorption from metals were 22% off, mostly too high, which passes, but is no better than guessing one value for all (rev-vdW-DF2 was 30% off, mostly too low, and misses). Without Au and Ag r²SCAN+rVV10's error is 32%, which would miss. The 31 on bare oxides and graphite were 18% off, which passes (rev-vdW-DF2 was 29% off, and misses). The 20 prefactors of desorption were 1.5 decades off, mostly too high, which only just passes, but is no better than guessing one value for all. The 16 free-energy barriers to a first reaction on metals were 26% off, mostly too low, which misses (rev-vdW-DF2 was 26% off, mostly too low, and misses). The 14 free-energy barriers to a layer's decomposition on metals were 51% off, mostly too high, which misses, and is no better than guessing one value for all (rev-vdW-DF2 was 50% off, and misses). The worst was four times too high, in a perfect layer that left its fragments no free site, and 3 more layers gave no value. The 10 chances that a precursor reacts at a collision were 4.2 decades off, too high in 8, which misses, and is no better than guessing one value for all (rev-vdW-DF2 was 4.0 decades off, too high in 8, and misses). About half of those references are our estimates from the dose that saturates a face, whereas the calculation is for its best site. The 12 chances that H₂ or CH₄ reacts at a collision with a metal were 1.6 decades off, too high in 12, which passes (rev-vdW-DF2 was 1.0 decades off, too high in 10, and passes). The 43 full layers' densities were 27% off, which misses. On metals the outcome was right for 42 of 43 molecules that react on heating, and 18 of 27 that leave whole, which misses. Another 5 of its slowest cases hadn't ended. No rate was checked for a precursor of Mo, Ru or Hf, on a native oxide, or for any precursor on a layer.", "Outside the rates, energies are electronic ones, extrapolated to no smearing, with no zero-point, thermal or entropy terms and no spin–orbit coupling. They hold for this slab and coverage, and the slab's size wasn't varied for this case.", "The layer is one small, perfect patch, and its neighbours' rearranging adds noise to every energy. A molecule beside a gap, a step or an earlier loss may go much sooner. One that has made further bonds to the face or to its neighbours, which this layer leaves out, may go much later.", "These are calculated steps on ideal slabs, and no forecast of whether or where a film grows, even where the methods agree. A rule that we built on such steps called 22 of 50 published cases of selective deposition rightly (44%), where always saying “no selectivity” gets 25."], "doubts": ["This is one patch of 1.2 nm² of one glass, whose sites differ from each other and from other patches'.", "The C₆H₁₂O that leaves is the enol. The ketone wasn't searched, and may leave sooner."], "binding": {"value": {"quantity": "adsorption energy, which is negative where it binds. With its sign turned it's the barrier to desorption, if none lies in the way of adsorption", "eV": {"r²SCAN+rVV10": -1.03, "HSE06-D3(BJ)": -0.88, "optB88-vdW": -0.97, "rev-vdW-DF2": -0.9, "ωB97M-V": -1.02}, "agreement": "The slab's 5 methods with dispersion agree on the sign, and span 0.15 eV, or 15% of r²SCAN+rVV10's value."}, "held_by": "1 bond between its O and the face's Hf and 1 hydrogen bond between its H and the face's O", "shortest_distances_Å": {"its O to the face's Hf": 2.33, "its H to the face's O": 1.77}, "states": {"the surface alone": {"bonded_neighbours_Å": {"O68": "Hf84 2.04, Hf48 2.12, Hf64 2.17", "Hf71": "O99 1.98, O56 2.04, O80 2.06, O70 2.11, O67 2.21, O61 2.22"}, "bader_charges_e": {"O68": -1.36, "Hf71": 2.72}, "gap_eV": {"r²SCAN+rVV10": 3.55, "HSE06-D3(BJ)": 4.46}, "band_edges_from_the_vacuum_eV": {"r²SCAN+rVV10": {"highest_filled": -4.74, "lowest_empty": -1.19}, "HSE06-D3(BJ)": {"highest_filled": -5.23, "lowest_empty": -0.77}}, "dipole_e_Å": 0.59}, "the free molecule": {"bonded_neighbours_Å": {"O154": "H155 0.96, H156 0.96", "H155": "O154 0.96"}, "bader_charges_e": {"O154": -1.13, "H155": 0.57}, "homo_lumo_gap_eV": {"r²SCAN+rVV10": 7.22, "HSE06-D3(BJ)": 7.97}}, "the bound molecule": {"bonded_neighbours_Å": {"O68": "Hf84 2.08, Hf48 2.13, Hf64 2.23", "Hf71": "O99 2.00, O56 2.07, O80 2.09, O70 2.14, O61 2.25, O67 2.26, O154 2.33", "O154": "H156 0.97, H155 0.99, Hf71 2.33", "H155": "O154 0.99"}, "bader_charges_e": {"O68": -1.38, "Hf71": 2.75, "O154": -1.24, "H155": 0.64, "sum over the atoms from the gas": 0.0}, "gap_eV": {"r²SCAN+rVV10": 3.61, "HSE06-D3(BJ)": 4.52}, "dipole_e_Å": 0.53}}, "vibrations": {"method": "r²SCAN+rVV10, harmonic, with imaginary wavenumbers written as negative", "moving_atoms": "H2O2", "zero_point_energy_less_the_reactants_eV": 0.11, "wavenumbers_per_cm": [3760, 3299, 1642, 744, 625, 564, 399, 384, 368, 303, 209, 196]}, "positions_Å": "Hf48 3.39 7.98 12.18; O56 6.79 6.87 13.45; O61 8.26 4.70 14.83; Hf64 2.25 10.11 14.76; O67 7.97 8.78 14.86; O68 3.06 8.09 14.28; O70 5.87 5.24 15.92; Hf71 7.37 6.68 15.42; O80 9.45 6.84 15.55; Hf84 1.87 6.81 15.40; O99 7.27 7.19 17.35; O154 5.46 8.01 15.59; H155 4.66 7.95 15.01; H156 5.13 7.98 16.50"}, "reactions": [{"sort": "the group's replacement by the co-reactant", "equation": "C₆H₁₁O* + H₂O → C₆H₁₂O + OH*", "reacting_bonds": {"where_the_path's_search_began": "at a Hf atom bonded to six O, for the second molecule that was tried", "bonds_to_form": ["H155–O99", "O154–Hf71"], "bonds_to_break": ["O154–H155"], "bonds_free_to_break_or_stay": ["O99–Hf71"]}, "outcome": "One saddle was found on the path.", "values": [{"quantity": "barrier, from the bound molecule to the highest saddle", "eV": {"HSE06-D3(BJ)": 0.91, "optB88-vdW": 0.87, "rev-vdW-DF2": 0.81, "ωB97M-V": 0.96}}, {"quantity": "energy of the highest saddle, from the reactants apart", "eV": {"HSE06-D3(BJ)": 0.02, "optB88-vdW": -0.1, "rev-vdW-DF2": -0.09, "ωB97M-V": -0.06}}, {"quantity": "reaction energy with all the products on the surface, from the reactants apart", "eV": {"HSE06-D3(BJ)": -0.04, "optB88-vdW": -0.18, "ωB97M-V": -0.22}}, {"quantity": "reaction energy with the by-product in the gas, from the reactants apart", "eV": {"HSE06-D3(BJ)": 0.6, "optB88-vdW": 0.66, "rev-vdW-DF2": 0.41, "ωB97M-V": 0.55}}, {"quantity": "desorption energy of the by-product, which includes the surface's relaxation afterwards, with no barrier searched for", "eV": {"r²SCAN+rVV10": 0.68, "HSE06-D3(BJ)": 0.65, "optB88-vdW": 0.84, "rev-vdW-DF2": 0.56, "ωB97M-V": 0.77}, "agreement": "The slab's 5 methods with dispersion agree on the sign, and span 0.28 eV, or 41% of r²SCAN+rVV10's value."}], "states": [{"state": "the path's start", "is": "a minimum", "energy_eV": -0.9, "lengths_Å": {"H155–O99": 2.46, "O154–Hf71": 2.32, "O154–H155": 0.97, "O99–Hf71": 2.0}}, {"state": "the saddle", "is": "a saddle", "lengths_Å": {"H155–O99": 1.13, "O154–Hf71": 2.27, "O154–H155": 1.3, "O99–Hf71": 2.2}, "angles_deg": {"O154–H155–O99": 143, "Hf71–O99–H155": 80, "H155–O154–Hf71": 74, "O99–Hf71–O154": 62}, "imaginary_wavenumber_per_cm": 457, "bonded_neighbours_Å": {"Hf71": "O56 2.03, O80 2.07, O70 2.13, O99 2.20, O67 2.21, O61 2.24, O154 2.27, H155 2.29", "O99": "H155 1.13, C123 1.36, Hf71 2.20", "O154": "H156 0.96, Hf71 2.27", "H155": "O99 1.13, Hf71 2.29"}, "bader_charges_e": {"Hf71": 2.74, "O99": -1.28, "O154": -1.27, "H155": 0.63}, "gap_eV": {"r²SCAN+rVV10": 3.54, "HSE06-D3(BJ)": 4.46}, "dipole_e_Å": 0.53}, {"state": "the path's end", "is": "a minimum", "lengths_Å": {"H155–O99": 0.99, "O154–Hf71": 2.14, "O154–H155": 1.73, "O99–Hf71": 2.3}, "bonded_neighbours_Å": {"Hf71": "O56 2.01, O80 2.09, O154 2.14, O70 2.14, O67 2.22, O99 2.30, O61 2.30", "O99": "H155 0.99, C123 1.38, Hf71 2.30", "O154": "H156 0.97, Hf71 2.14", "H155": "O99 0.99"}, "bader_charges_e": {"Hf71": 2.74, "O99": -1.25, "O154": -1.28, "H155": 0.64}, "gap_eV": {"r²SCAN+rVV10": 3.68, "HSE06-D3(BJ)": 4.59}, "dipole_e_Å": 0.62}, {"state": "the surface after the step", "is": "a minimum", "lengths_Å": {"O154–Hf71": 2.0}, "bonded_neighbours_Å": {"Hf71": "O154 2.00, O56 2.03, O80 2.06, O70 2.11, O67 2.19, O61 2.28", "O154": "H156 0.97, Hf71 2.00"}, "bader_charges_e": {"Hf71": 2.71, "O154": -1.27}, "gap_eV": {"r²SCAN+rVV10": 3.75, "HSE06-D3(BJ)": 4.66}, "band_edges_from_the_vacuum_eV": {"r²SCAN+rVV10": {"highest_filled": -5.06, "lowest_empty": -1.3}, "HSE06-D3(BJ)": {"highest_filled": -5.57, "lowest_empty": -0.9}}, "dipole_e_Å": 0.51}, {"state": "the leaving gas", "is": "a molecule of C₆H₁₂O", "lengths_Å": {"H155–O99": 0.96}, "bonded_neighbours_Å": {"O99": "H155 0.96, C123 1.37", "H155": "O99 0.96"}, "bader_charges_e": {"O99": -1.15, "H155": 0.57}, "homo_lumo_gap_eV": {"r²SCAN+rVV10": 5.02, "HSE06-D3(BJ)": 5.31}}], "vibrations_at_its_top": {"method": "r²SCAN+rVV10, harmonic, with imaginary wavenumbers written as negative", "moving_atoms": "C6H14HfO2", "zero_point_energy_less_the_reactants_eV": 0.01, "wavenumbers_per_cm": [3784, 3179, 3108, 3105, 3099, 3094, 3082, 3071, 3049, 3028, 3024, 3009, 2978, 1887, 1696, 1495, 1488, 1483, 1478, 1470, 1461, 1398, 1389, 1374, 1341, 1312, 1305, 1293, 1278, 1223, 1155, 1096, 1079, 1069, 1040, 1029, 1003, 936, 874, 839, 816, 798, 772, 745, 701, 620, 569, 512, 454, 422, 394, 320, 270, 257, 242, 219, 201, 193, 177, 160, 148, 127, 103, 86, 80, 73, 49, 31, -451]}, "positions_Å": {"the saddle": "Hf71 7.40 6.71 15.39; O99 7.33 7.14 17.55; H120 6.17 8.60 19.27; C121 10.30 8.09 18.75; C122 9.26 7.00 18.96; C123 7.86 7.50 18.75; C124 7.16 8.27 19.59; C125 7.63 8.77 20.92; C126 7.77 10.30 20.94; H127 10.18 8.58 17.78; H128 11.31 7.68 18.78; H129 10.22 8.86 19.52; H130 9.35 6.59 19.98; H131 9.43 6.17 18.27; H132 6.93 8.47 21.70; H133 8.59 8.32 21.18; H134 8.50 10.64 20.21; H135 8.08 10.66 21.93; H136 6.81 10.77 20.70; O154 5.74 8.07 16.16; H155 6.37 7.65 17.21; H156 4.84 7.75 16.07", "the surface after the step": "O56 6.76 6.90 13.47; O61 8.28 4.71 14.82; O67 7.96 8.79 14.83; O70 5.82 5.41 15.74; Hf71 7.41 6.74 15.38; O80 9.46 6.86 15.63; O154 6.57 7.78 16.88; H156 6.01 7.28 17.49"}}], "other_sorts_that_were_searched": [{"sort": "the group's removal with the co-reactant", "equation": "C₆H₁₁* + H₂O → C₆H₁₂O + H*", "outcome": "The potential ranked it behind those above, so DFT didn't follow it."}], "rates": {"about": "Rates are by transition-state theory, from each named method's energies on r²SCAN+rVV10's structures, with a value for each temperature. The spread is the range of the methods' logarithms. rev-vdW-DF2 and optB88-vdW are close kin, so their agreement shows little. Gases are ideal, with their translation, rigid rotation, symmetry number and spin. Calculated vibrations are r²SCAN+rVV10's harmonic ones, of the whole molecule and of the surface's light atoms that it engages. A small imaginary one counts as real, and any under 50 cm⁻¹ is raised to that. Every site is taken to cover 0.2 nm², to match the calculated one, to ignore its neighbours and to trap each molecule that strikes it while it's empty. Desorption follows from that by detailed balance. “At once” marks a constant over kT/h, about 10¹³ s⁻¹, where this theory fails and no spread is given. A reaction's rate is how fast an unreacted site is converted for good, if that were its only reaction. A layer's group that leaves as a molecule counts as lost only once it's in the gas. The rate includes the wait for a molecule, so it can't exceed the collisions, and methods that all reach that limit may still differ on the barrier. Tunnelling, other conformers and a weakly bound molecule's free gliding are left out, so the spread isn't the whole error. These are single steps on an ideal face, and not rates of growth.", "celsius": [150, 250, 350, 450], "gas_pressure_Pa": 10, "log10_collisions_with_a_site_per_second": [4.8, 4.7, 4.7, 4.7], "the_whole_molecule": {"vibrations": "calculated", "entropy_of_adsorption_J_per_mol_K_at_250_C_and_1_bar": -154, "desorption": {"log10_prefactor_per_second_at_250_C": 16.6, "arrhenius_activation_energy_eV_at_250_C": {"r²SCAN+rVV10": 0.93, "rev-vdW-DF2": 0.8, "optB88-vdW": 0.87, "HSE06-D3(BJ)": 0.78, "ωB97M-V": 0.92}, "log10_rate_constant_per_second": {"r²SCAN+rVV10": [5.5, 7.6, 9.0, 10.0], "rev-vdW-DF2": [7.0, 8.9, 10.1, 10.9], "optB88-vdW": [6.2, 8.2, 9.5, 10.5], "HSE06-D3(BJ)": [7.3, 9.0, 10.2, 11.1], "ωB97M-V": [5.6, 7.7, 9.1, 10.1], "spread": [1.8, 1.4, 1.2, 1.1]}}, "log10_share_of_sites_taken_if_it_did_not_react": {"r²SCAN+rVV10": [-0.8, -2.9, -4.3, -5.4], "rev-vdW-DF2": [-2.2, -4.1, -5.4, -6.3], "optB88-vdW": [-1.4, -3.5, -4.8, -5.8], "HSE06-D3(BJ)": [-2.5, -4.3, -5.5, -6.4], "ωB97M-V": [-0.9, -3.0, -4.4, -5.5], "spread": [1.7, 1.4, 1.2, 1.0]}}, "reactions": [{"equation": "C₆H₁₁O* + H₂O → C₆H₁₂O + OH*", "vibrations": "calculated", "over_its_transition_state_from_the_bound_molecule": {"log10_prefactor_per_second_at_250_C": 12.8, "arrhenius_activation_energy_eV_at_250_C": {"r²SCAN+rVV10": 0.79, "rev-vdW-DF2": 0.72, "optB88-vdW": 0.78, "HSE06-D3(BJ)": 0.82, "ωB97M-V": 0.87}, "log10_rate_constant_per_second": {"rev-vdW-DF2": [4.1, 5.8, 6.9, 7.7], "HSE06-D3(BJ)": [4.9, 6.1, 7.1], "ωB97M-V": [2.4, 4.4, 5.7, 6.7]}}, "log10_reverse_rate_constant_per_second": {"r²SCAN+rVV10": ["at once"], "rev-vdW-DF2": ["at once"], "optB88-vdW": [12.7, 12.7, 12.7, 12.7], "HSE06-D3(BJ)": [12.8], "ωB97M-V": [11.9, 12.1, 12.2, 12.3]}, "desorption_of_its_by_product": {"log10_prefactor_per_second_at_250_C": 18.3, "arrhenius_activation_energy_eV_at_250_C": {"r²SCAN+rVV10": 0.6, "optB88-vdW": 0.76, "HSE06-D3(BJ)": 0.56, "ωB97M-V": 0.69}, "log10_rate_constant_per_second": {"r²SCAN+rVV10": [11.2, 12.6, "at once", "at once"], "rev-vdW-DF2": [12.6, "at once", "at once", "at once"], "optB88-vdW": [9.3, 11.0, 12.2], "HSE06-D3(BJ)": [11.6, "at once", "at once"], "ωB97M-V": [10.1, 11.7, 12.7, "at once"]}}, "log10_chance_that_a_colliding_molecule_reacts_before_it_leaves": {"rev-vdW-DF2": [-3.2, -3.2], "optB88-vdW": [-6.2, -4.7, -3.7, -3.3], "HSE06-D3(BJ)": [-5.6, -4.5, -4.1], "ωB97M-V": [-5.0, -3.9, -3.5]}, "log10_rate_per_site_per_second": {"rev-vdW-DF2": [1.4, 1.5, 1.4], "optB88-vdW": [-1.4, 0.1, 1.0, 1.3], "HSE06-D3(BJ)": [-0.8, 0.3, 0.6, 0.6], "ωB97M-V": [-0.3, 0.9, 1.2, 1.2]}}]}, "run_times": ["r²SCAN+rVV10 relaxation, with the learned potential PET-MAD choosing the steps, 5 runs (137 to 156 atoms): 112 to 569 s each on 16 vCPUs (AMD EPYC, Intel Xeon).", "r²SCAN+rVV10 single point, with a search for lower electronic states, 8 runs (137 to 156 atoms): 210 to 375 s each on 16 vCPUs (AMD EPYC).", "r²SCAN+rVV10 relaxation of a molecule in the DFT code, with the learned potential PET-MAD choosing the steps, 2 runs (3 to 19 atoms): 14 to 120 s each on 8 vCPUs (AMD EPYC, Intel Xeon).", "r²SCAN+rVV10 single point of a molecule in the DFT code, with a search for lower electronic states, 2 runs (3 to 19 atoms): 15 to 130 s each on 8 vCPUs (AMD EPYC, Intel Xeon).", "search for the step's paths with the learned potential PET-MAD and D3(BJ), 2 runs (156 atoms): 6,339 to 24,663 s each on 32 vCPUs (AMD EPYC).", "r²SCAN+rVV10 search for saddles and their ends in the DFT code, with the learned potential PET-MAD choosing the steps (156 atoms): 1,425 s on 16 vCPUs (AMD EPYC).", "anneals by molecular dynamics, and relaxations with a learned potential, and not DFT (137 atoms): 21 s on one shared H100.", "rev-vdW-DF2 single point of a molecule in the DFT code, with a search for lower electronic states, 2 runs (3 to 19 atoms): 9 to 56 s each on 8 vCPUs (AMD EPYC, Intel Xeon).", "optB88-vdW single point of a molecule in the DFT code, with a search for lower electronic states, 2 runs (3 to 19 atoms): 16 to 81 s each on 8 vCPUs (AMD EPYC, Intel Xeon).", "HSE06-D3(BJ) single point of a molecule in the DFT code, with a search for lower electronic states, 2 runs (3 to 19 atoms): 10 to 86 s each on 8 vCPUs (AMD EPYC, Intel Xeon).", "ωB97M-V single point of a molecule in the DFT code, with a search for lower electronic states, 2 runs (3 to 19 atoms): 44 to 242 s each on 8 vCPUs (AMD EPYC, Intel Xeon).", "rev-vdW-DF2 single point, with a search for lower electronic states (153 atoms): 96 s on 16 vCPUs (AMD EPYC).", "optB88-vdW single point, with a search for lower electronic states (153 atoms): 100 s on 16 vCPUs (AMD EPYC).", "HSE06-D3(BJ) single point, with a search for lower electronic states (153 atoms): 23 s on one H200.", "ωB97M-V single point, with a search for lower electronic states (153 atoms): 41 s on one H200.", "rev-vdW-DF2 single points on 4 structures in the DFT code, with a search for lower electronic states (156 atoms): 325 s on 16 vCPUs (Intel Xeon).", "optB88-vdW single points on 4 structures in the DFT code, with a search for lower electronic states (156 atoms): 506 s on 16 vCPUs (AMD EPYC).", "HSE06-D3(BJ) single points on 4 structures in the DFT code, with a search for lower electronic states (156 atoms): 72 s on one H200.", "ωB97M-V single points on 4 structures in the DFT code, with a search for lower electronic states (156 atoms): 189 s on one H200.", "r²SCAN+rVV10 force constants by finite differences in the DFT code, 13 runs (137 to 156 atoms): 100 to 1,583 s each on 16 vCPUs (AMD EPYC, Intel Xeon).", "r²SCAN+rVV10 force constants by finite differences in the DFT code, 2 runs (3 to 19 atoms): 57 to 849 s each on 8 vCPUs (AMD EPYC, Intel Xeon)."]}